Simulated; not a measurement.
{"formula": "HfTeSe4", "space_group": "C2/m", "property": "large polarons", "method": {"name": "r²SCAN+rVV10, by Fröhlich's model and Feynman's solution of it, from the band masses, the Born charges and the vibrations at Γ, with the response to a field in r²SCAN", "program": "dft", "known_error": "In our tests on six simple semiconductors and halides, the electrons' coupling lay within 20% of the value that follows from measurements in five (listed by Devreese, arXiv:cond-mat/0004497) and was half of it in CuCl (whose measured phonon we took from memory), and holes, edges of d or f bands and compounds of Pb, Bi or Po weren't tested."}, "notes": ["Spin–orbit coupling is left out. Where an edge is made of the levels of Hf or Te or Se, other than s levels, it can change that carrier's mass severalfold, and the other values change with the mass.", "Masses are in electron masses, at the polar phonons' energy from each band edge, and α is the Fröhlich coupling. The model leaves out short-range forces, which can trap a carrier whatever its α.", "Here k is in the reciprocal vectors of the cell that is given.", "The remaining notes are on the crystal's structure and ground state.", "Without spin–orbit coupling, a narrow gap in r²SCAN+rVV10 of a compound of Sb, Te, Hg or Tl can be too wide as well as too narrow.", "With spin–orbit coupling a gap in r²SCAN+rVV10 is usually too narrow, so it needn't be nearer the real one than the gap without."], "caution": "Some of these results are doubtful; see the notes after them.", "structure": {"cell": {"a": 14.006, "b": 3.832, "c": 6.795, "beta": 118.46}, "sites": [["Hf", "2a", 0, 0, 0], ["Te", "2d", 0, 0.5, 0.5], ["Se", "4i", 0.1301, 0, 0.8101], ["Se", "4i", 0.375, 0, 0.7173]], "relaxed_in": "r²SCAN+rVV10", "starting_structure": "a calculated one from the Alexandria database"}, "values": {"electron_frohlich_coupling": 0.563, "electron_polaron_binding_meV": 12, "electron_polaron_mass_m_e": 0.17, "hole_frohlich_coupling": 0.652, "hole_polaron_binding_meV": 13, "hole_polaron_mass_m_e": 0.22, "mean_longitudinal_polar_phonon_meV": 21}, "ground_state": {"method": "r²SCAN+rVV10", "program": "dft", "energy_above_hull_meV_per_atom": 31, "magnetic_order": "none"}, "notes_on_the_results": {"notes": ["ε∞ is 13.93 and ε₀ is 56.2, and 1/ε∞ − 1/ε₀, as a mean over directions, is 0.0520. The longitudinal polar modes that screen most lie between 16 and 25 meV.", "Electrons, at the zone-boundary point k = (0, 0, 0.5): the conductivity mass is 0.15, and α uses ⟨√m⟩² = 0.17. Summed over the polar modes, α is 0.56, and with a mean phonon of 20 meV the length √(ħ/2mω) is 33.3 Å. The polaron is bound by 11.6 meV, and its mass is 0.17. With the band's anisotropy, the coupling is taken to add to the polaron's mass as α = 0.62 would in a round band. By direction and band, the masses run from about 0.11 to 0.48 or more, so one mass stands for them only roughly. Another valley at the zone-boundary point k = (1, 0, 0), 0.06 eV further from the gap, is left out.", "Holes, at the zone-boundary point k = (0, 0, 0.5): the conductivity mass is 0.19, and α uses ⟨√m⟩² = 0.22. Summed over the polar modes, α is 0.65, and with a mean phonon of 20 meV the length √(ħ/2mω) is 28.9 Å. The polaron is bound by 13.5 meV, and its mass is 0.22. With the band's anisotropy, the coupling is taken to add to the polaron's mass as α = 0.75 would in a round band. By direction and band, the masses run from about 0.093 to 0.52 or more, so one mass stands for them only roughly.", "With so narrow a calculated gap, ε∞ and a light band's mass can be far off, and the polarons' values with them."]}, "run_times": {"this_property": ["r²SCAN+rVV10 finite-difference Γ-point phonons with their ground state (6 atoms, 240 k-points): 59 s on 16 vCPUs (AMD EPYC).", "r²SCAN DFPT permittivity and Born charges with their ground state (6 atoms, 240 k-points, further k-points of its own for the field's response): 54 s on 16 vCPUs (AMD EPYC).", "r²SCAN+rVV10 single point with band energies, 4 runs (6 atoms, 135 k-points): from 10 s (bands at 5 k-points) to 19 s (bands at 105 k-points) on 4 vCPUs (Intel Xeon), summing to 54 s.", "Together these used 34 vCPU-minutes."]}}